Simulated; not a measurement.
{"fragment": "cyclo[C(CH2CH3)CH2CH2CH2CH2]", "formula": "C7H13", "face": "NiSi₂(111)", "about": "Part of a network of reactions for the thermal atomic layer deposition of NiSi2 on itself. The slab was cut from the crystal at rev-vdW-DF2's lattice (a = 5.437 Å), and is 10.9 Å thick, with its lowest 50% of atoms held and Si outermost. In rev-vdW-DF2 it had the lowest surface energy of 18 endings of 9 low-index faces that aren't polar, each in its smallest cell, at chemical potentials midway between those of the film's equilibria with its two neighbouring solids. In rev-vdW-DF2's tests of this slab with Cl, CO and an adatom, a finer k-mesh than the energies' moved an energy of adsorption by up to 0.02 eV (2.5%), a wider cell (where the site was the same) by 0.009 eV (1.1%), and more held layers by 0.01 eV (1.2%), where the percentages are of those energies' mean size.", "method": "Plane-wave PAW DFT. rev-vdW-DF2 made the structures and vibrations, from starts that learned potentials proposed, and r²SCAN+rVV10, optB88-vdW and RPBE are single points on those structures. optB88-vdW is close kin to rev-vdW-DF2, so their agreement shows little, and RPBE has no dispersion, so it binds large fragments too weakly. A star marks what is adsorbed. Each fragment is alone in its cell on a clean face, where a film that grows is crowded and rough. Energies are electronic, with no zero-point energy unless they say so. The slab is Ni36Si72, with its lowest 54 atoms held, in a cell of 1.15 nm² by 30 Å, with a dipole correction. Its k-mesh is 2×2 shifted for structures and 3×3 shifted for energies, which are extrapolated from a Gaussian smearing of 0.2 eV. Each energy had a search for lower electronic states. rev-vdW-DF2's also tested for a magnet, and the other methods have spin only where it found one. Free molecules and solids were relaxed in rev-vdW-DF2 too, in cells and meshes of their own, and each method has one cutoff for them and the slab. Atoms count as bonded within 1.22 times the sum of their covalent radii plus 0.1 Å, and hollows of different stacking aren't told apart. Wavenumbers are with the slab held still, so by the reduced mass the stretch of a bond to one of its atoms is too low, by up to about half where that atom is much the lighter.", "search": "The learned potential PET-MAD relaxed 112 starts, which were made by docking it at random sites. It then tried 96 changes to the lowest. Another learned potential relaxed 144 more starts. DFT relaxed 4 of the proposed structures.", "known_errors": ["Against 9 binding energies of H, O and small molecules on Ru, Rh and Ir, derived from measurements, the mean absolute error was 0.33 eV (29% of the mean size) in rev-vdW-DF2, 0.49 (43%) in r²SCAN+rVV10, 0.33 (29%) in optB88-vdW and 0.29 (25%) in RPBE. In rev-vdW-DF2, all of them were too strong. RPBE's error is mostly that of NH₃ and two alkanes, which it binds too weakly or not at all. In rev-vdW-DF2, 7 differences between them of over 0.2 eV (0.61 on average) were 25% off, and 100% had the right sign. So rev-vdW-DF2 missed our pass mark (0.2 eV and 25%, with differences under 50% off and 85% right in sign). Trends between faces are barely tested. No measured case had a halogen, a precursor or a large ligand, or was on Mo or a compound.", "A random 75 early fragments were searched again, about three times as hard and from another seed. In rev-vdW-DF2 that found a state over 0.1 eV lower (3% of a mean formation energy) in 6 of them, by at most 0.8 eV. The larger ones among them had had about 50 to 65 starts on PET-MAD, where later ones have 112."], "first_starts_that_became_something_else_on_PET-MAD": {"cyclo[C(CH2CH3)CH2CH2CH2CH]* + H*": 5, "cyclo[C(CHCH3)CH2CH2CH2CH2]* + H*": 2}, "formation_energy_eV": {"reaction": "7 CH4(g) → cyclo[C(CH2CH3)CH2CH2CH2CH2]* + 7.5 H2(g)", "rev-vdW-DF2": 4.14, "r²SCAN+rVV10": 4.7, "optB88-vdW": 4.06, "RPBE": 6.33, "range": "2.27 eV, 47% of their mean size (0.64 eV without RPBE)", "signs": "agree"}, "in_rev-vdW-DF2": {"bonded": "C to 1 Si", "bonds_to_the_slab_Å": {"C8–Si(s)": [1.96]}, "own_bonds_Å": {"C1–C5": 1.53, "C5–C8": 1.54, "C8–C9": 1.56, "C9–C12": 1.54, "C12–C15": 1.53, "C8–C18": 1.56, "C15–C18": 1.54}, "bader_charge_e": -0.58, "bader_charges_e": {"C1": 0.03, "C5": 0.04, "C8": -0.58, "C9": 0.02, "C12": 0.04, "C15": 0.04, "C18": 0.02}, "work_function_eV": {"clean": 4.74, "with_it": 4.34}, "largest_move_of_a_slab_atom_Å": 0.13, "poses_and_their_eV_above_it_on_the_structures_mesh": [["C to 1 Si", 0.0], ["C to 1 Si", 0.13], ["C to 1 Si", 0.14]], "structure_Å": "C1 0.00 0.00 4.07; H2 0.88 -0.27 4.68; H3 -0.34 1.00 4.39; H4 -0.80 -0.71 4.32; C5 0.30 -0.05 2.57; H6 0.55 -1.09 2.30; H7 -0.63 0.20 2.03; C8 1.44 0.86 2.09; C9 2.82 0.39 2.65; H10 2.66 -0.39 3.41; H11 3.47 -0.07 1.88; C12 3.48 1.63 3.28; H13 4.06 2.18 2.52; H14 4.17 1.37 4.09; C15 2.29 2.49 3.74; H16 2.56 3.54 3.91; H17 1.87 2.09 4.67; C18 1.29 2.33 2.58; H19 0.25 2.56 2.86; H20 1.56 3.05 1.79; Si(s) 1.46 0.84 0.13"}, "run_times": ["a search for a fragment's poses with the learned potential PET-MAD (128 atoms): 982 s on 16 vCPUs (AMD EPYC).", "relaxations with a learned potential, and not DFT (128 atoms): 20 s on one shared H100.", "rev-vdW-DF2 relaxation of a slab, 5 runs (108 to 128 atoms): 33 to 455 s each on 16 vCPUs (AMD EPYC, Intel Xeon).", "rev-vdW-DF2 single point on a slab, with a search for lower electronic states, 3 runs (108 to 128 atoms): 26 to 335 s each on 16 vCPUs (AMD EPYC).", "r²SCAN+rVV10 single point on a slab, with a search for lower electronic states, 2 runs (108 to 128 atoms): 154 to 240 s each on 16 vCPUs (AMD EPYC).", "optB88-vdW single point on a slab, with a search for lower electronic states, 2 runs (108 to 128 atoms): 47 to 61 s each on 16 vCPUs (AMD EPYC).", "RPBE single point on a slab, with a search for lower electronic states, 2 runs (108 to 128 atoms): 34 to 80 s each on 16 vCPUs (AMD EPYC).", "rev-vdW-DF2 force constants of an adsorbate by finite differences in the DFT code, 4 runs (128 atoms): 463 to 926 s each on 16 vCPUs (AMD EPYC)."]}